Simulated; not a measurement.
{"formula": "Sr3LaMn2W2O12", "space_group": "P1", "property": "barrier to an ion's migration", "of": {"ion": "O", "charge": -2, "mechanism": "vacancy", "path": "the easiest"}, "method": {"name": "r²SCAN+U (U = 1.7 eV on Mn and 3 eV on W) in a supercell, on paths from nudged elastic bands in the learned potential PET-OMat", "program": "The DFT code, with UPET 0.3.1 and ASE 3.30 for the paths", "known_error": "For doubly charged ions in magnets we have compared only two barriers with measurements, and r²SCAN+U was within the measured range for Co in CoO, and 0.4 eV above it for Ni in NiO, where half of that came from a saddle that ended in a higher electronic state."}, "notes": ["The barrier is the least energy, above the lowest form of one isolated vacancy, at which the hops that were found join into an endless path. The energy to make the vacancy, its binding to other defects, and zero-point motion are left out.", "The supercell has 80 atoms and repeats every 11.3 Å, with the crystal's lattice held. The vacancy is made by removing O²⁻, against a uniform background charge, so no polaron goes with it.", "The potential's own figures come from structures that the learned potential PET-OMat relaxed and DFT didn't. The potential was trained on PBE, and has no notion of charge.", "The limiting hop is that of DFT's path, and needn't be the one that sets the potential's own barrier.", "To the potential this lattice is squeezed, with a mean pressure of 5.7 GPa, which can shift its own values. PET-OMat learned the oxides and fluorides of Mn and W with a Hubbard U. PET-OMat takes no spins as input, and learned mostly from parallel ones.", "An element's sites are numbered in the order in which the structure lists them.", "The search follows a limited number of forms and hops, and can miss a lower path.", "Fixed settings of the search for hops, unless a run says otherwise: BFGS relaxes the defect's forms to 0.015 eV/Å or for 150 steps, whichever comes first. Each hop is first relaxed halfway along, in up to 5 of the roomiest ways past the atoms in between. Only hops that may bear on a barrier, and a few more, get a band, by one of those ways. Another way gets one only if its middle lies below that band's top, so a lower way can be missed. A band starts with 5 to 9 images between its ends, and has springs of 1 eV/Å² and the improved tangent. FIRE moves it to 0.3 eV/Å or for 25 steps, and then, with its top image climbing and looser limits for the others, to 0.04 eV/Å or for 80 steps. A band that passes a resting place is split there. A top image that hasn't settled is then moved on its own, by BFGS. A hop is given up if its ends relax to other places, if over 0.12 eV/Å is left on its top image, or if an atom jumps over 2.2 Å between images. In a larger cell BFGS relaxes each form and saddle to 0.01 eV/Å or for 110 steps, with a saddle kept from moving along its unstable mode, or along its band if none is found. It counts as lost there if its fastest atom's distance to one of its 4 nearest neighbours changes by over 0.3 Å. Any band still running 120 minutes into the search is stopped, and so is any relaxation at 180 minutes.", "Fixed settings of the denser bands in PET-OMat: up to 12 hops that still have no saddle, and may decide the easiest path or the barrier that was asked for, get such bands from two starts, and keep the lower. Those have 7 to 35 images between their ends, whatever number the run has set, and springs of 5 eV/Å². FIRE moves them whole for up to 250 steps, and only then do their top images climb, by BFGS. They are given up 220 minutes into the search, and in this potential the search's other two limits on time are 180 minutes longer than usual.", "Fixed settings of DFT's correction of a hop: it takes up to 10 quasi-Newton steps, which start from the potential's force constants and move no atom over 0.2 Å. They end once the next is predicted to change the energy by under 0.02 eV, or 0.06 after the last that is allowed, and that change is added. A saddle whose first forces reach 0.15 eV/Å (rms) is also tested by a step off it, if any step is left.", "The values leave out spin–orbit coupling.", "The remaining notes are on the crystal's structure and ground state.", "The gap in r²SCAN+U may be too narrow, but a U on Mo or W can also open a gap in a crystal that is really a metal.", "The magnetic orders were compared without spin–orbit coupling, which is strong on W, and can change which is lowest.", "r²SCAN+U can choose the wrong magnetic order, or give one to a crystal that really has none."], "caution": "Some of these results are doubtful; see the notes after them.", "structure": {"cell": {"a": 5.673, "b": 5.705, "c": 8.063, "alpha": 90.16, "beta": 89.86, "gamma": 90.68}, "sites": [["Sr", "1a", 0, 0, 0], ["Sr", "1a", 0.0194, 0.0764, 0.4974], ["Sr", "1a", 0.5084, 0.5668, 0.4946], ["La", "1a", 0.5083, 0.5009, 0.006], ["Mn", "1a", 0.0082, 0.5382, 0.7461], ["Mn", "1a", 0.5085, 0.0341, 0.2504], ["W", "1a", 0.0109, 0.5376, 0.2497], ["W", "1a", 0.5071, 0.0374, 0.7474], ["O", "1a", 0.0924, 0.5533, 0.0033], ["O", "1a", 0.2006, 0.8121, 0.2829], ["O", "1a", 0.2348, 0.8446, 0.7152], ["O", "1a", 0.2915, 0.3341, 0.2784], ["O", "1a", 0.3196, 0.3123, 0.7162], ["O", "1a", 0.4392, 0.0584, 0.9839], ["O", "1a", 0.5809, 0.0219, 0.5167], ["O", "1a", 0.6951, 0.7625, 0.7918], ["O", "1a", 0.7208, 0.7372, 0.2055], ["O", "1a", 0.7765, 0.2385, 0.7888], ["O", "1a", 0.8055, 0.2738, 0.204], ["O", "1a", 0.9426, 0.5202, 0.4909]], "relaxed_in": "r²SCAN+U (U = 1.7 eV on Mn and 3 eV on W)", "starting_structure": "a calculated one from the Materials Project"}, "values": {"barrier_eV": 1.12, "path_crosses_the_crystal": "along a", "hops_calculated_in_DFT": [{"between": "O2 and O9", "length_Å": 2.82, "saddle_above_the_lowest_form_eV": 0.42}, {"between": "O1 and O9", "length_Å": 2.87, "direction": "along [−2 1 1]", "saddle_above_the_lowest_form_eV": 0.79}, {"between": "O12 and O9", "length_Å": 2.91, "saddle_above_the_lowest_form_eV": 0.93}, {"between": "O3 and O1", "length_Å": 2.97, "direction": "along [1 2 −2]", "saddle_above_the_lowest_form_eV": 1.03}, {"between": "O6 and O9", "length_Å": 3.03, "saddle_above_the_lowest_form_eV": 1.12}, {"between": "O2 and O9", "length_Å": 3.05, "saddle_above_the_lowest_form_eV": 1.12}, {"between": "O1 and O8", "length_Å": 3.08, "direction": "along [2 −1 1]", "saddle_above_the_lowest_form_eV": 1.18}, {"between": "O4 and O6", "length_Å": 2.97, "direction": "along [−1 2 2]", "saddle_above_the_lowest_form_eV": 1.19}, {"between": "O3 and O5", "length_Å": 3.08, "direction": "in the ab plane", "saddle_above_the_lowest_form_eV": 1.26}, {"between": "O10 and O8", "length_Å": 3.03, "saddle_above_the_lowest_form_eV": 1.26}, {"between": "O1 and O5", "length_Å": 2.99, "saddle_above_the_lowest_form_eV": 1.27}, {"between": "O1 and O10", "length_Å": 3.06, "saddle_above_the_lowest_form_eV": 1.29}, {"between": "O7 and O9", "length_Å": 3.09, "direction": "along [−1 2 2]", "saddle_above_the_lowest_form_eV": 1.31}, {"between": "O6 and O11", "length_Å": 2.99, "saddle_above_the_lowest_form_eV": 1.42}, {"between": "O2 and O4", "length_Å": 3.02, "saddle_above_the_lowest_form_eV": 1.42}, {"between": "O12 and O5", "length_Å": 3.06, "saddle_above_the_lowest_form_eV": 1.46}, {"between": "O5 and O10", "length_Å": 3.16, "saddle_above_the_lowest_form_eV": 1.54}, {"between": "O4 and O11", "length_Å": 3.0, "saddle_above_the_lowest_form_eV": 1.6}, {"between": "O12 and O10", "length_Å": 3.04, "direction": "along [1 2 −2]", "saddle_above_the_lowest_form_eV": 1.67}, {"between": "O1 and O6", "length_Å": 3.46, "saddle_above_the_lowest_form_eV": 1.75}, {"between": "O3 and O8", "length_Å": 3.15, "saddle_above_the_lowest_form_eV": 1.93}, {"between": "O12 and O3", "length_Å": 3.06, "saddle_above_the_lowest_form_eV": 1.93}, {"between": "O8 and O9", "length_Å": 3.34, "saddle_above_the_lowest_form_eV": 2.0}], "energy_above_the_lowest_form_eV": {"O12": 0.0, "O3": 0.03, "O1": 0.03, "O2": 0.07, "O7": 0.07, "O4": 0.1, "O6": 0.16, "O5": 0.18, "O10": 0.19, "O11": 0.23, "O8": 0.32, "O9": 0.34}, "neighbours_of_the_moving_ion": {"at_the_limiting_saddle": "1 Mn at 1.96 Å and 1 La at 2.23 Å", "nearest_other_atom_there": "Sr at 2.45 Å", "nearest_Mn_there_had_they_not_moved": "1.84 Å", "nearest_Mn_when_it_is_on_its_lattice_site": "1 at 2.12 Å"}, "by_the_learned_potential_alone": {"barrier_without_size_correction_eV": 1.28, "energies_along_the_limiting_hop_without_size_correction_eV": [0.05, 0.29, 1.21, 1.62, 0.83, 0.3, 0.17], "limiting_hop_bows_by_Å": 0.4}}, "ground_state": {"method": "r²SCAN+U", "program": "dft", "energy_above_hull_meV_per_atom": 12, "magnetic_order": "antiferromagnetic"}, "notes_on_the_results": {"notes": ["Those differ slightly, which adds to the error of any difference between the runs, and can by itself fail a check.", "As the potential relaxes it in this supercell, without DFT, the vacancy is lowest at O2. It is as low at O5, 0.01 eV higher at O6, 0.02 eV higher at O3 and 0.05 eV higher at O10.", "The potential's figures are counted from its own lowest form, which it puts 0.23 eV below the one that is lowest in r²SCAN+U.", "The path passes a resting place that DFT didn't calculate, and that the potential, on a structure that it alone relaxed, puts within 0.18 eV of the lowest form. If DFT had it lower than that form, the barrier would be higher by the difference. The path also needs 4 other kinds of hop, with lower saddles, which this calculation left to the potential.", "The barrier isn't corrected for the strain between the defect and its periodic copies, which is often worth 0.1 eV. The potential's correction, from a cell of 320 atoms (16.1 Å), wasn't applied, since the potential misses r²SCAN+U's energy for a form or saddle here by over 0.2 eV. With the larger cell's energies, the potential's own barrier would go from 1.28 to 1.37 eV. No elastic band was run there, and its forms and saddles were only relaxed again, so one of them may have turned into another. By a sum over point charges, the charge's interaction with its copies makes the barrier too high by about 0.5 eV divided by the static permittivity, which wasn't calculated.", "The supercell's net moment is 2.0 μB with the vacancy at rest, and 0.0 at the saddle. Each was started from one pattern of spins, and other states of the spins or orbitals, which weren't searched, could shift the barrier.", "On the potential's vacancy and saddle, r²SCAN+U found forces of 0.81 eV/Å (rms). Relaxing them in r²SCAN+U moved atoms by up to 0.19 Å. That took 4 steps for the vacancy and 3 steps for the saddle.", "Of 80 candidate hops, the potential has a finished band for 63. With no correction for the cell's size, it has the limiting hop's top at 1.62 eV. The lowest hops that this calculation left to the potential are one from O3 to O5, of 2.71 Å in the ab plane, with its top at 0.24 eV; one from O6 to O10, of 2.67 Å, at 0.25 eV; one from O1 to O2, of 2.76 Å, at 0.31 eV. Those with no finished band include one from O5 to O8, of 3.86 Å, whose roughly relaxed middle lies at 1.74 eV.", "By the potential alone, on structures that it relaxed and with its size corrections, joining hops into one network in the ab plane takes 0.05 eV more than its own easiest path.", "Joining hops into one network in all three directions takes 1.31 eV, by a calculation that rests partly on structures which only the potential relaxed.", "In the supercell the potential has 1.32 eV for the saddle that limits its own easiest path, and on the same structures, with no atom moved, a second potential, MACE-MPA-0, has 1.13 eV.", "The remaining notes are on the crystal's structure and ground state.", "The lowest calculated mixture of competing phases rests on the fitted energy of W, with which that metal's compounds are usually off by 0.1 eV for each of its atoms, and seldom by over 0.3. Alloys and other metal-rich compounds of W are left out in r²SCAN+U, and one of them might lower the mixture."]}, "run_times": {"this_property": ["The learned potential PET-OMat, relaxations and nudged elastic bands for a vacancy's hops, then single points of the smaller cell in MACE-MPA-0 (79 atoms, at least 63 paths, minima and saddles relaxed again with 319 atoms): 2.3 h on 16 vCPUs (AMD EPYC).", "The learned potential PET-OMat, finite-difference Hessian to precondition DFT's steps, 35 runs (79 atoms): 33 to 66 s each on 4 vCPUs, summing to 30 min.", "r²SCAN+U single point, 154 runs (79 atoms, 1 k-point, spin-polarised, charged cell): 43 s to 7.3 min each on 4 vCPUs, summing to 5.2 h.", "r²SCAN+U single point, 28 runs (79 atoms, 1 k-point, spin-polarised, charged cell): 3.1 to 17 min each on 4 vCPUs, summing to 5.3 h.", "r²SCAN+U single point, 2 runs (79 atoms, 1 k-point, spin-polarised, charged cell): 5.1 to 7.7 min each on 16 vCPUs (AMD EPYC).", "r²SCAN+U single point, with its SCF unconverged (79 atoms, 1 k-point, spin-polarised, charged cell): 32 min on 4 vCPUs (Intel Xeon).", "Together these used 86 vCPU-hours."]}}